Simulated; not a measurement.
{"formula": "HoNiSb", "space_group": "F-43m", "property": "the band gap in the modified Becke–Johnson potential, a semilocal stand-in for a hybrid", "method": {"name": "the mBJ potential, starting from the crystal as relaxed in r²SCAN", "program": "VASP 6.6.1", "run_in": "mBJ", "in_general": "Tran and Blaha's potential (2009) is made for gaps. It is self-consistent on the ground state's structure and magnetic order, without spin–orbit coupling. In our tests against measured gaps, it erred by 0.2 eV without bias for 29 common s–p semiconductors, where r²SCAN was 0.55 too low. mBJ averaged 0.7 too low for wide-gap insulators, 0.4 for empty d shells and 1.3 for copper(I). Open d shells can be far off. VASP gives the potential and its levels, and our own scripts find the band edges.", "caveats": ["The authors of mBJ fitted its two parameters to the measured band gaps of 23 solids, and this crystal may have been among them.", "Our PAW files hold the 4f electrons of Ho in the core, as those of a trivalent ion, so its 4f moments and levels are left out unless a method treats that shell by name."]}, "values": {"band_gap_in_mBJ_in_eV": 0.31, "excess_of_the_least_direct_gap_over_the_band_gap_in_mBJ_in_eV": 0.81}, "structure": {"cell": {"a": 6.286}, "sites": [["Ho", "4a", 0, 0, 0], ["Ni", "4c", 0.25, 0.25, 0.25], ["Sb", "4b", 0.5, 0.5, 0.5]], "relaxed_in": "r²SCAN", "starting_structure": "a measured one from the Crystallography Open Database"}, "notes_on_the_results": {"notes": ["Band gap in mBJ, by VASP, on the structure that r²SCAN gave: 0.31 eV, indirect, from Γ to X. The least direct gap is 1.12 eV, at a point near k = (0.12, 0.03, 0). Here k is in the reciprocal axes of the conventional cell.", "The potential's strength c, which follows from the cell's mean of |∇ρ|/ρ, is 1.20. Becke and Johnson's own potential has c = 1.", "Band gap in r²SCAN itself, by our DFT code in the ground state: 0.40 eV, indirect, from Γ to X."]}, "run_times": {"this_calculation": ["VASP, mBJ ground state and band-edge search (3 atoms, 7×7×7 k-mesh): 1.9 min on 16 vCPUs (AMD EPYC)."]}}